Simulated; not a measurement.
{"formula": "Ga2O3", "space_group": "C2/m", "property": "the elastic constants, and the bulk, shear and Young's moduli, in a hybrid", "method": {"name": "small strains in a hybrid, starting from the crystal as relaxed in HSEsol", "program": "dft", "run_in": "HSEsol", "as_run": ["The DFT code strained the relaxed crystal in HSEsol. Its stresses are corrected for a coarse k-mesh by runs of r²SCAN."], "in_general": "The crystal is strained slightly along each independent direction, in the hybrid that relaxed it and its own magnetic order. Each cell's atoms are relaxed on a coarse k-mesh, and r²SCAN's change of stress on a fine one corrects for that, except in a magnetic or correlated insulator, or where a strain nearly closes r²SCAN's gap. The moduli are Hill's means at 0 K. The DFT code relaxes the crystal and each strained cell's atoms, and gives the stresses. Our own scripts combine them and fit the constants."}, "notes": ["The DFT code strained the relaxed crystal in HSEsol. Its stresses are corrected for a coarse k-mesh by runs of r²SCAN."], "values": {"bulk_modulus_in_GPa": 192, "shear_modulus_in_GPa": 83, "Young's_modulus_in_GPa": 217}, "structure": {"cell": {"a": 12.163, "b": 3.018, "c": 5.762, "beta": 103.82}, "sites": [["Ga", "4i", 0.0905, 0, 0.2946], ["Ga", "4i", 0.3412, 0, 0.1853], ["O", "4i", 0.1641, 0, 0.6093], ["O", "4i", 0.1734, 0, 0.0634], ["O", "4i", 0.4963, 0, 0.7565]], "relaxed_in": "HSEsol", "starting_structure": "a measured one from the Crystallography Open Database"}, "notes_on_the_results": {"notes": ["Elastic constants in GPa (atoms relaxed under strains of about 1%, x along a and y in the plane of a and b): C₁₁ = 255, C₁₂ = 132, C₁₃ = 146, C₂₂ = 373, C₂₃ = 91.2, C₃₃ = 372, C₄₄ = 57.9, C₅₅ = 76.2, C₆₆ = 101, C₁₅ = −19.3, C₂₅ = 13.2, C₃₅ = 8.4, C₄₆ = 20.1.", "A polycrystal, by Hill's mean: bulk modulus 192 GPa, shear modulus 82.7 GPa, Young's modulus 217 GPa, Poisson's ratio 0.31.", "Held at the hybrid's lattice and not its own, and with its atoms relaxed, r²SCAN gives a bulk modulus of 199 GPa and a shear modulus of 81.2 GPa."]}, "run_times": {"this_calculation": ["r²SCAN relaxation in a fixed cell for the elastic constants, 9 runs (10 atoms, 200 k-points): from 9 s to 22 s (both of those: 6 steps) on 16 vCPUs, summing to 2.4 min.", "HSEsol relaxation in a fixed cell for the elastic constants, 8 runs (10 atoms, 36 k-points): from 27 s (3 steps) to 2.6 min (5 steps) on 16 vCPUs, summing to 8.2 min.", "r²SCAN single point for the elastic constants, 16 runs (10 atoms): from 3 s (36 k-points) to 11 s (200 k-points) on 4 vCPUs (AMD EPYC), summing to 89 s.", "Together these used 2.9 vCPU-hours."]}}